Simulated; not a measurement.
{"material": "amorphous Hf₅₂Zr₃₉La₉ oxide", "nominal_atomic_percent": {"Hf": 17.6, "La": 3.05, "O": 66.16, "Zr": 13.2}, "how_its_cells_were_made": "The learned potential PET-MAD-S 1.6 cooled 6 melts of about 100 atoms (starting temperature 4300 to 4500 K) at 94 to 300 K/ps, with its pressure corrected to DFT's, to 45% of their starting temperature, and then to 300 K in a few ps. VASP, in r²SCAN+rVV10 without spin, then relaxed each glass's atoms and volume at 0 K. Springs kept the hot anions from pairing. So fast a quench leaves more disorder than a real glass has, and the composition may really crystallise or unmix.", "cell": "Number 6 of 6. One cell's values scatter about the glass's.", "atoms_in_the_cell": {"Hf": 18, "La": 2, "O": 67, "Zr": 14}, "structure": {"method": "A learned potential's quench, last relaxed in r²SCAN+rVV10 by our DFT code.", "cubic_cell_side_angstrom": 10.87, "positions_angstrom": {"Hf": [[6.05, 9.58, 0.01], [4.84, 6.42, 0.53], [2.58, 5.12, 2.52], [1.0, 8.45, 6.87], [4.77, 2.81, 8.03], [2.31, 5.32, 5.96], [0.3, 0.2, 8.38], [2.18, 10.61, 1.04], [9.89, 9.36, 10.72], [4.38, 3.24, 4.95], [7.82, 9.18, 2.82], [5.92, 5.96, 5.5], [7.71, 3.85, 9.26], [8.05, 6.41, 1.01], [2.96, 10.8, 5.77], [7.32, 2.13, 5.71], [9.45, 5.47, 5.95], [1.64, 1.93, 3.33]], "La": [[1.36, 7.08, 10.18], [0.05, 7.44, 3.05]], "O": [[8.2, 3.96, 5.04], [7.05, 0.47, 10.53], [7.86, 6.63, 5.36], [6.58, 7.98, 1.36], [7.94, 8.99, 9.94], [2.17, 8.88, 5.2], [9.47, 0.17, 9.42], [5.87, 3.69, 6.34], [3.65, 7.0, 2.04], [0.71, 2.02, 7.84], [6.35, 5.27, 1.03], [4.61, 10.11, 4.7], [4.17, 10.27, 0.12], [9.48, 2.45, 1.61], [8.88, 10.25, 1.42], [1.06, 5.92, 1.49], [0.17, 8.88, 8.95], [5.77, 1.88, 4.41], [2.49, 3.91, 4.22], [6.93, 2.23, 8.16], [8.35, 1.5, 3.89], [9.2, 7.04, 7.47], [1.91, 10.26, 7.45], [0.81, 4.72, 9.83], [1.98, 6.83, 7.5], [0.48, 4.83, 6.65], [9.63, 9.56, 4.02], [10.36, 9.92, 6.58], [9.7, 7.41, 0.22], [4.13, 6.04, 6.54], [9.0, 1.23, 6.53], [1.26, 3.46, 1.96], [7.29, 9.26, 4.75], [0.84, 9.03, 0.88], [2.99, 8.64, 9.33], [6.11, 7.29, 7.3], [3.3, 3.63, 6.73], [10.29, 5.23, 4.09], [9.6, 3.25, 9.89], [6.49, 0.41, 6.53], [5.62, 7.65, 9.87], [7.79, 9.27, 7.35], [3.36, 1.49, 4.41], [7.93, 5.83, 9.8], [3.31, 9.77, 2.58], [4.98, 4.9, 4.06], [1.2, 0.53, 4.96], [1.7, 0.28, 9.94], [5.71, 10.13, 8.81], [5.9, 2.04, 1.9], [8.93, 4.25, 7.57], [5.59, 4.19, 9.32], [3.92, 1.04, 7.27], [4.05, 9.13, 7.08], [0.82, 0.56, 2.2], [7.26, 2.94, 0.09], [2.29, 6.47, 4.17], [3.88, 4.51, 1.12], [8.63, 7.37, 2.75], [10.76, 2.48, 4.27], [10.67, 7.41, 5.51], [6.34, 10.43, 2.09], [9.25, 4.95, 1.67], [3.55, 6.13, 9.86], [3.27, 1.47, 1.86], [5.29, 7.64, 4.67], [4.29, 1.95, 9.79]], "Zr": [[5.88, 9.4, 6.27], [10.72, 4.02, 0.65], [9.34, 3.55, 3.42], [8.91, 8.52, 5.82], [7.64, 7.49, 8.65], [4.12, 7.29, 8.27], [7.79, 1.34, 1.34], [3.61, 10.55, 8.93], [4.76, 0.62, 2.97], [10.04, 0.56, 4.91], [7.54, 0.23, 8.47], [10.82, 3.73, 8.3], [5.17, 3.13, 0.35], [3.59, 8.2, 3.82]]}}, "density": {"method": "The volume that VASP's r²SCAN+rVV10 gave after the learned potential's quench.", "known_error": "It was 4% from the measured density (root mean square) in 45 oxide glasses and dense films.", "g_per_cm3": 7.55}, "thermal_conductivity": {"method": "Calculated by the harmonic theory of Allen and Feldman, in r²SCAN+rVV10 without spin, by our plane-wave PAW DFT code. That relaxed the cell's atoms again at its volume, to 0.003 eV/Å, and found its force constants by perturbation theory, at 500 eV and Γ. They were interpolated to 4×4×4 wavevectors, with the long-ranged forces of the Born charges. A mode's diffusivity sums its couplings to the others by the heat flux, and we gave that sum's delta function a Gaussian's standard deviation of 1.1 meV, which is four spacings of the lower half of the modes. The modes have Bose–Einstein statistics, and the structure is frozen at every temperature. Anharmonicity, the long free paths of sound waves, any electrons' heat and a film's interfaces are left out.", "known_error": "It usually reads low, and it failed its check on films. For about 55 bulk oxide glasses at room temperature, it gave a median 0.8 of the measured value, and 0.65 to 1.1 for eight in ten. About a quarter of those were measured as diffusivities, which we multiplied by our own heat capacities. For 19 oxide and nitride films the median was 0.8 too, but that range was 0.5 to 1.6, and it predicted the changes between one laboratory's films no better than assuming none. In–Zn and In–Ga–Zn oxides read 0.45 to 0.75, and no oxide of Hf or Zr could be checked. Other temperatures are nearly unchecked, and the cold values can be much lower still, as Si₃N₄'s was at 100 K.", "at_300_k_w_per_m_k": 0.845, "along_x_y_and_z_at_300_k_w_per_m_k": [0.848, 0.84, 0.848], "by_temperature_w_per_m_k": {"100 K": 0.398, "150 K": 0.564, "200 K": 0.69, "250 K": 0.781, "300 K": 0.845, "400 K": 0.925, "500 K": 0.968, "600 K": 0.994}}, "dielectric_response": {"method": "Perturbation theory in r²SCAN+rVV10 by our DFT code, on a shifted 2×2×2 mesh, with the ions' part from the harmonic modes at Γ. One soft mode can dominate that part in a cell.", "known_error": "These weren't themselves checked against measurements. In 356 oxide cells both constants were a median 2% above those of a method in VASP, whose static constant erred by about 25% against measured oxides. That one was 1.6 to 1.8 times too high for five of nine films with much La or Zr, and only 0.4 to 0.6 of the four highest measured constants, those of Nb₂O₅, SrTa₂O₆, LaLuO₃ and a bismuth borate.", "electronic_dielectric_constant": 4.46, "static_dielectric_constant": 21.0, "mean_born_charges_e": {"Hf": 5.01, "La": 4.37, "O": -2.51, "Zr": 4.94}}, "notes_on_the_results": {"remarks": ["1 of the 6 melts showed Bragg peaks at first, and ended amorphous only when cooled again, faster."]}, "run_times": ["r²SCAN+rVV10 relaxation, perturbation theory with a field and Allen–Feldman sums in our DFT code (101 atoms): 807 s on 16 vCPUs (AMD EPYC)."]}